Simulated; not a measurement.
{"formula": "RuAsSe", "space_group": "P2_1", "property": "point defect", "of": {"defect": "I on Se's site", "site": ["Se", "2a", 0.3461, 0.8808, 0.8799]}, "method": {"name": "HSE06 supercell at one k-point, with the atoms held where r²SCAN left them after a search in PBEsol, and corrected for its size", "program": "VASP 6.6.1, with our DFT code for the band gap and the permittivities, and pydefect 0.10.1 for the correction"}, "notes": ["Charges from +1 to −1 were calculated, in a supercell of 72 atoms whose images lie 11.5 Å apart. There, at one mean-value k-point, away from Γ, VASP relaxed eleven defect structures with PBEsol, and then, with r²SCAN, the best at each charge that the defect held. A relaxation stops, often at its first step in the second functional, once it is predicted to gain under 4 meV more in the first or 8 meV in the second, and that gain is counted. One that runs out of steps may have up to 50 meV left. The size correction (after Kumagai and Oba) uses a static permittivity of 23 to 26 by axis. Of two sites it is on the one that is lowest at a charge of +1, by 0.35 eV in PBEsol. Its other charges were started only there, and on another site its levels may differ.", "Only the nearest neighbours are listed, so longer bonds may be left out."], "caution": "Some of these results are doubtful; see the notes after them.", "structure": {"cell": {"a": 6.12, "b": 6.09, "c": 6.201, "beta": 112.98}, "sites": [["Ru", "2a", 0.2243, 0, 0.4571], ["Ru", "2a", 0.2247, 0.4985, 0.9591], ["As", "2a", 0.1553, 0.1397, 0.0737], ["As", "2a", 0.3501, 0.6332, 0.3758], ["Se", "2a", 0.1603, 0.3748, 0.5672], ["Se", "2a", 0.3461, 0.8808, 0.8799]], "relaxed_in": "r²SCAN", "starting_structure": "a calculated one from the Open Quantum Materials Database"}, "values": {"host_band_gap_eV": 1.69, "stable_charges": [1, 0], "further_charges_may_be_stable": true, "transition_levels": [{"charges": "+1/0", "above_valence_band_eV": null, "below_conduction_band_eV": null}]}, "ground_state": {"method": "r²SCAN", "program": "our DFT code", "energy_above_hull_meV_per_atom": 33, "magnetic_order": "none"}, "notes_on_the_results": {"notes": ["VASP then ran HSE06 on two of the defect's structures and on the perfect cell, with the atoms held. Those are the states that were stable in r²SCAN or might become so, and the hybrid hasn't tested any other charge. The valence-band top is the perfect cell's highest level, moved by r²SCAN's step from its k-point to the true top, and the gap of 1.7 eV is HSE06's by our DFT code.", "A carrier is widely spread in the hybrid. In so small a cell its exchange with itself and the size correction then make its level too deep, so that isn't settled.", "As the Fermi level rises through the gap, the defect's charge goes from +1 to 0. (+1/0) isn't settled, and came out 1.45 eV above the valence-band top and 0.24 eV below the conduction-band bottom. No negative state was found to be stable in the gap.", "Counting from the valence-band top, the study from r²SCAN's energies, in the same gap, has (+1/0) shallow, about 0.045 eV from the conduction-band bottom by a hydrogen-like model.", "At a charge of +1, it has 3 Ru at 2.60 Å and 1 As at 2.72 Å, where Se had 3 Ru at 2.52 to 2.55 Å and 1 As at 2.53 Å. At a charge of 0, with one unpaired electron and 48% of the atoms' spin on two Ru, it has 3 Ru at 2.60 to 2.63 Å and 1 As at 2.72 Å, where Se had 3 Ru at 2.52 to 2.55 Å and 1 As at 2.53 Å.", "At a charge of 0, HSE06 leaves a force of 1.2 eV/Å, net of any in the perfect cell, on an atom, so that state might gain up to some tenths of an eV by relaxing. At a charge of 0 a carrier has a wide orbital, which in so small a cell gains up to 0.10 eV too much by exchange with itself, so it may be bound that much less.", "At a charge of −1 the extra electrons spread widely from each of the search's usual starting structures that settled in PBEsol, whose conduction band lies too low. So four distorted starting structures were relaxed again at a k-point where that band lies 0.23 eV higher. None gave a settled structure with those electrons localised in the gap. A DX centre isn't ruled out.", "The remaining notes are on the crystal's structure and ground state.", "The crystal lies 33 meV per atom above another structure of this formula, one from our own calculations in space group P2_1/c.", "At its size, the gap in r²SCAN is typically 20 to 40% too narrow, by our tests, and can be under half the real one."], "on_the_method": {"known_error": "Twenty donors' levels were 0.13 eV from measured ones on average, but the eight deeper than 0.1 eV were 0.3 off and the worst 1.2."}}, "run_times": {"this_property": ["Our DFT code, r²SCAN single point (12 atoms, 48 k-points): 19 s on 4 vCPUs (Intel Xeon).", "Our DFT code, HSE06 single point with band energies (12 atoms, 72 k-points, bands at 6 k-points): 4.7 min on 16 vCPUs (Intel Xeon).", "Our DFT code, r²SCAN single point with band energies (12 atoms, 96 k-points, bands at 4 k-points): 29 s on 4 vCPUs (Intel Xeon).", "Our DFT code, r²SCAN DFPT Γ-point phonons, permittivity and Born charges with their ground state (12 atoms, 5×5×5 k-mesh, further k-points of its own for the field's response): 3.1 min on 16 vCPUs (Intel Xeon).", "pydefect, finite-size charge corrections, 11 runs: 2 to 4 s each on 4 vCPUs, summing to 28 s.", "Its runs, timed or not, include those on the perfect crystal, and the semilocal search for the defect's structures."]}}